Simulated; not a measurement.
{"formula": "Sr3LaIn2", "space_group": "Pmc2_1", "property": "orbital make-up of the electronic states", "method": {"name": "r²SCAN, with Löwdin's projections of the states", "program": "our DFT code", "known_error": "In our tests on 61 crystals, our DFT code and VASP agreed within 0.05 eV on a centre and 1 point on a share nine times in ten, but another choice of orbitals often changes a share by 10 to 60% of itself, and typically moves a centre by 0.1 eV, or by 0.3 for an early metal's d and 0.7 for a metal's p."}, "notes": ["Our DFT code projects the states on free atoms' orbitals, made orthogonal by Löwdin's method, and our own script averages over energy, so counts and shares are approximate.", "A shell's centre is the mean energy of the middle 80% of its filled states, over all its element's atoms, and its marks are the means around their 10% and 90% points. Its count includes its share of the bonds, so a formally empty shell has one too.", "Energies are from the Fermi level, and states are counted down to −12 eV, or −17 for La 5d, In 5s and In 5p. A shell may have gaps between its marks, so its centre is a mean and needn't be a level. Weight in a distant band can pull a mark far out, and the centre too.", "Densities of states are of both spins, and are converged to about 5%, except beside narrow peaks and in dips. Those at the Fermi level are averaged over about 0.1 eV, so beside a steep edge they take in its tail.", "The rest of the states lies in shells that aren't named, such as most elements' outer s, or in no orbital, as between the atoms. Most metals' empty p shells aren't projected on, so their neighbours' counts and shares take in part of that weight.", "The empty d shell of Sr is projected on for the shares, and not for the counts.", "The d shells of Sr and La are wide enough to take in part of the neighbours' states, so their weight in the filled states and at the Fermi level can be too high.", "The f shell of La is empty in the free atom, so its count is mixed in from other states, and its weight in the filled states and at the Fermi level depends much on the projection.", "These states are calculated without spin–orbit coupling, which would split In 5p."], "caution": "The crystal's structure or ground state is in some doubt; see the notes after the results.", "structure": {"cell": {"a": 5.582, "b": 10.442, "c": 7.682}, "sites": [["Sr", "2a", 0, 0.0586, 0], ["Sr", "2a", 0, 0.321, 0.3558], ["Sr", "2b", 0.5, 0.1772, 0.6978], ["La", "2b", 0.5, 0.4434, 0.0509], ["In", "2a", 0, 0.363, 0.8053], ["In", "2b", 0.5, 0.1519, 0.2458]], "relaxed_in": "r²SCAN", "starting_structure": "a calculated one from the Alexandria database"}, "values": {"filled_shells": {"La 5d": {"electrons_per_atom": 2.2, "centre_eV": -0.98, "lower_mark_eV": -3.7, "upper_mark_eV": -0.2}, "La 4f": {"electrons_per_atom": 0.1, "centre_eV": -0.52, "lower_mark_eV": -2.3, "upper_mark_eV": -0.1}, "In 5s": {"electrons_per_atom": 1.5, "centre_eV": -5.01, "lower_mark_eV": -5.5, "upper_mark_eV": -3.7}, "In 5p": {"electrons_per_atom": 3.2, "centre_eV": -0.85, "lower_mark_eV": -1.9, "upper_mark_eV": -0.1}}, "states_at_the_fermi_level_per_eV_per_atom": 1.1, "mean_states_per_eV_per_atom_in_ranges_from_the_fermi_level": {"−1.5 to 0 eV": 0.91, "−0.3 to 0 eV": 1.21, "0 to 0.3 eV": 0.53, "0 to 1.5 eV": 0.87}, "shares_at_the_fermi_level_percent": {"In 5p": 42, "Sr 4d": 32, "La 5d": 17, "La 4f": 2, "In 5s": 1, "the rest": 6}, "states_at_the_fermi_level_per_eV_per_atom_of_its_element": {"Sr 4d": 0.71, "La 5d": 1.12, "La 4f": 0.12, "In 5s": 0.025, "In 5p": 1.41}}, "ground_state": {"method": "r²SCAN", "program": "our DFT code", "energy_above_hull_meV_per_atom": 45, "magnetic_order": "ferromagnetic", "kind_of_order_is_decided_in_this_method": false}, "notes_on_the_results": {"notes": ["Within 1.5 eV of the Fermi level the density of states, per eV and atom and averaged over about 0.1 eV, is highest (2.82) at the upper end of that range. Within 1.5 eV of the Fermi level it is lowest (0.18) at +0.35 eV.", "The remaining notes are on the crystal's structure and ground state.", "The magnetic order is undecided, since no order with opposed spins was tried. DFT often gives a metal weak moments that the real one lacks, so this one's may not be real."]}, "run_times": {"this_property": ["Our DFT code, r²SCAN single point with density of states, 2 runs (12 atoms, 140 k-points, 756-point k-mesh for the density of states, spin-polarised): 4.3 to 5.5 min each on 16 vCPUs (AMD EPYC).", "Of these, the runs added for the analysis of the shells (methods run: r²SCAN) used 69 vCPU-minutes.", "Of these, the runs added for the analysis of the Fermi level (methods run: r²SCAN) used 87 vCPU-minutes.", "A calculation may also rest on runs that weren't added for it."]}}